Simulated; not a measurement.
{"formula": "K3InSe3", "space_group": "C2/m", "property": "band gap", "method": {"name": "HSE06, without phonons or spin–orbit coupling, but for the values that name the coupling", "program": "dft", "known_error": "In our tests on 150 semiconductors to which it gave 1 to 4 eV, HSE06 missed the measured gap by 0.3 eV on average, and was up to about 1 eV too narrow in ionic ones."}, "notes": ["Coordinates of k are in the reciprocal axes of the conventional cell."], "structure": {"cell": {"a": 8.976, "b": 13.615, "c": 7.837, "beta": 99.82}, "sites": [["K", "4g", 0, 0.175, 0], ["K", "4h", 0, 0.2389, 0.5], ["K", "4i", 0.396, 0, 0.1429], ["In", "4i", 0.1815, 0, 0.6475], ["Se", "4i", 0.1053, 0, 0.3068], ["Se", "8j", 0.1933, 0.3449, 0.22]], "relaxed_in": "r²SCAN+rVV10", "starting_structure": "a calculated one from the Open Quantum Materials Database"}, "values": {"band_gap_eV": 2.92, "gap_type": "indirect", "valence_top_at": "zone-boundary point k = (0, 1, 0)", "conduction_bottom_at": "Γ", "least_direct_gap_eV": 3.0, "least_direct_gap_at": "Γ", "band_gap_with_spin_orbit_eV": 2.88}, "ground_state": {"method": "r²SCAN+rVV10", "program": "dft", "energy_above_hull_meV_per_atom": 6, "band_gap_eV": 2.38, "magnetic_order": "none"}, "notes_on_the_results": {"notes": ["The gap with spin–orbit coupling is HSE06's, less the 0.04 eV that the coupling takes from the gap in r²SCAN on this structure.", "The remaining notes are on the crystal's structure and ground state.", "The crystal lies 6 meV per atom above another structure of this formula, one built by analogy with a form of Cs₃InO₃, in space group P2_1/c."]}, "run_times": {"this_property": ["HSE06 single point with band energies (14 atoms, 3×3×3 k-mesh, bands at 5 k-points): 16 s on 16 vCPUs (AMD EPYC).", "r²SCAN single point (14 atoms, 3×3×3 k-mesh): 16 s on 4 vCPUs (Intel Xeon).", "r²SCAN single point (14 atoms, 96 k-points): 25 s on 16 vCPUs (Intel Xeon).", "r²SCAN single point with band energies (14 atoms, 3×3×3 k-mesh, bands at 68 k-points): 23 s on 16 vCPUs (Intel Xeon).", "r²SCAN single point with band energies (14 atoms, 3×3×3 k-mesh, bands at 21 k-points): 28 s on 4 vCPUs (Intel Xeon).", "r²SCAN+SOC single point with band energies (14 atoms, 3×3×3 k-mesh, with a search for the band edges over many further k-points): 34 s on 16 vCPUs (Intel Xeon).", "Together these used 29 vCPU-minutes.", "Of these, the runs added for a study of the band edges with spin–orbit coupling (methods run: r²SCAN, r²SCAN+SOC) used 25 vCPU-minutes.", "A calculation may also rest on runs that weren't added for it."]}}